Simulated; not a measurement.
{"formula": "Rb2LiBiF6", "space_group": "Fm-3m", "property": "refractive index and optical absorption", "method": {"name": "r²SCAN with spin–orbit coupling, by independent particles, with the shift that would give HSE06's gap without the coupling, and without excitons, local fields or phonons", "program": "dft", "known_error": "In our tests it missed 15 measured gaps of compounds of Tl, Pb or Bi by 0.4 eV on average, mostly too low, and eight refractive indices were 4% too high."}, "notes": ["Each transition is smeared by 0.1 eV, which limits how well an onset is placed.", "The remaining notes are on the crystal's structure and ground state.", "Without spin–orbit coupling, the gap in r²SCAN of a compound of Pb, Bi or Po can be far wider than the real one, as it is in PbTe and Bi₂Te₃.", "With spin–orbit coupling a gap in r²SCAN is usually too narrow, so it needn't be nearer the real one than the gap without."], "values": {"refractive_index_at_long_wavelengths": 1.6, "electronic_permittivity": 2.57, "refractive_index_at_589_nm": 1.62, "abbe_number": 38, "onset_of_direct_absorption_at_1_per_μm_eV": 5.53, "onset_above_band_gap_eV": 0.46, "onset_of_direct_absorption_at_10_per_μm_eV": 5.53, "direct_absorption_at_589_nm_per_μm": 0, "efficiency_of_an_ideal_solar_cell_0.5_μm_thick_by_direct_absorption_percent": 0.0}, "structure": {"cell": {"a": 8.665}, "sites": [["Rb", "8c", 0.25, 0.25, 0.25], ["Li", "4a", 0, 0, 0], ["Bi", "4b", 0.5, 0.5, 0.5], ["F", "24e", 0.2397, 0, 0]], "relaxed_in": "r²SCAN", "starting_structure": "a calculated one from the Materials Project"}, "ground_state": {"method": "r²SCAN", "program": "dft", "energy_above_hull_meV_per_atom": 39, "magnetic_order": "none"}, "notes_on_the_results": {"notes": ["Every transition is moved up by 0.89 eV, which without the coupling would make the least direct gap 6.74 eV, as in HSE06. The coupling narrows r²SCAN's least direct gap by 1.21 eV, to 4.65 eV, which the shift makes 5.53 eV. It narrows r²SCAN's band gap by 1.34 eV, and the same change turns the 6.41 eV in HSE06 into 5.07 eV.", "Up to 13 eV, the mean ε₂, smoothed by 0.1 eV, has peaks of 3.9 at 5.6 eV, 4.8 at 7.5 eV, 1.2 at 8.5 eV and 2.1 at 9.5 eV.", "Without the coupling, by the same functional and shift, absorption would reach 1 per μm at 6.74 eV, which is 0.33 eV above its band gap of 6.41 eV; the index at 589 nm would be 1.60; the Abbe number would be 47.7; a film's efficiency would be 0.0%."]}, "run_times": {"this_property": ["HSE06 single point with band energies, 2 runs (10 atoms, 3×3×3 k-mesh): 6 s (bands at 1 k-point) and 11 s (bands at 5 k-points) on 16 vCPUs (Intel Xeon).", "r²SCAN+SOC single point with band energies (10 atoms, 4×4×4 k-mesh, with a search for the band edges over many further k-points): 6 s on 16 vCPUs (Intel Xeon).", "r²SCAN+SOC single point with independent-particle optics (10 atoms, 5×5×5 k-mesh, 30×30×30 k-mesh for the optics, 152 bands): 4.9 min on 16 vCPUs (AMD EPYC).", "r²SCAN single point with independent-particle optics (10 atoms, 5×5×5 k-mesh, 30×30×30 k-mesh for the optics, 76 bands): 57 s on 16 vCPUs (Intel Xeon).", "r²SCAN single point with independent-particle optics (10 atoms, 5×5×5 k-mesh, 76 bands, k·p interpolation between the k-points): 10 s on 4 vCPUs (Intel Xeon).", "Together these used 1.7 vCPU-hours."]}}